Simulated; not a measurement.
{"formula": "CaHf2Ir3", "space_group": "P4/mmm", "property": "plasma frequency and Fermi velocity", "method": {"name": "r²SCAN", "program": "The DFT code and BoltzTraP2 26.3.1", "known_error": "In our tests on 28 metals, its plasma frequencies missed the measured ones by 13% in the median and were mostly too high, most of all in the magnets Fe and FeSn, at 1.7 and 2.6 times the measured."}, "notes": ["BoltzTraP2 interpolated the bands from 2877 irreducible k-points. The sums over the Fermi surface are at 300 K, without spin–orbit coupling. The plasma frequency is Drude's, unscreened. All electrons are taken to have one mean free path λ, which isn't calculated. Correlations that make electrons heavier are left out.", "These are the figures of the magnetic order that is given, and can change much with that order."], "caution": "The crystal's structure or ground state is in some doubt; see the notes after the results.", "structure": {"cell": {"a": 3.214, "c": 10.696}, "sites": [["Ca", "1a", 0, 0, 0], ["Hf", "2g", 0, 0, 0.3376], ["Ir", "1d", 0.5, 0.5, 0.5], ["Ir", "2h", 0.5, 0.5, 0.2005]], "relaxed_in": "r²SCAN", "starting_structure": "a calculated one from the Alexandria database"}, "values": {"plasma_frequency_eV": 4.35, "rms_fermi_velocity_1e5_m_per_s": 5.49, "resistivity_times_mean_free_path_1e-16_ohm_m2": 15.5, "lowest_plasma_frequency_eV": 3.36, "highest_plasma_frequency_eV": 5.85, "resistivity_times_mean_free_path_along_best_axis_1e-16_ohm_m2": 9.74, "resistivity_times_mean_free_path_along_worst_axis_1e-16_ohm_m2": 22.1, "spin_polarisation_of_current_percent": 10}, "ground_state": {"method": "r²SCAN", "program": "dft", "energy_above_hull_meV_per_atom": 0, "magnetic_order": "ferromagnetic", "kind_of_order_is_decided_in_this_method": false}, "notes_on_the_results": {"notes": ["The plasma frequency is 3.36 eV in the ab plane and 5.85 along c, with a root mean square of 4.35.", "The resistivity times λ is 22.1 × 10⁻¹⁶ Ω m² in the ab plane and 9.74 along c, with a harmonic mean of 15.5.", "The mean plasma frequency is 3.23 eV for the majority spin and 2.93 eV for the minority spin, which add in squares. In these sums the two spins have 0.24 and 0.21 states per eV and atom, with root-mean-square velocities of 5.57 and 5.40 × 10⁵ m/s. With one relaxation time, the current's spin polarisation is 10%, in favour of the majority spin.", "The remaining notes are on the crystal's structure and ground state.", "The magnetic order is undecided, since the lowest states are too close to rank with confidence. DFT often gives a metal weak moments that the real one lacks, so this one's may not be real."]}, "run_times": {"this_property": ["r²SCAN single point with band energies, 13 runs (6 atoms, 968 k-points, spin-polarised): from 17 s (bands at 72 k-points) to 42 s (bands at 320 k-points) on 16 vCPUs (AMD EPYC), summing to 6.5 min.", "BoltzTraP2, band interpolation and Boltzmann transport, 5 runs (6 atoms, 15 bands): from 25 s (72 irreducible k-points) to 1.8 min (2,877 irreducible k-points) on 4 vCPUs (AMD EPYC), summing to 3.8 min.", "Together these used 2.0 vCPU-hours."]}}